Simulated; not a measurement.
{"formula": "FeNi2Ir", "space_group": "Pmmn", "property": "Bader charges", "method": {"name": "r²SCAN, with Bader's analysis of the density", "program": "our DFT code", "known_error": "In our tests on over 100 crystals, our DFT code's and VASP's mean charges of an element differed by 0.01 e in the median, and by about 0.3 e at most, in perchlorates, where our DFT code's match a calculation with all the electrons."}, "notes": ["A Bader charge is not an oxidation state: in a salt it's usually smaller, and in an alloy it also counts how the atoms share the space.", "Our own script averages the atoms' charges, and gives any maximum of the density on a bond between two like atoms of a non-metal or metalloid to those atoms.", "Electrons between the atoms, as in an electride, count as an atom's unless the density has a maximum there.", "The values leave out spin–orbit coupling.", "The remaining notes are on the crystal's structure and ground state.", "r²SCAN puts the magnetic metals Cr, Fe and Co too low in energy beside many of their compounds, so one that has been made can seem unstable, most of all where that element is among its competing phases.", "The magnetic orders were compared without spin–orbit coupling, which is strong on Ir, and can change which is lowest.", "r²SCAN can give a metal moments that are too large, or that the real one lacks, and can choose the wrong order."], "values": {"mean_charges_e": {"Fe": 0.68, "Ni": 0.04, "Ir": -0.75}, "mean_basin_volumes_Å3": {"Fe": 9.7, "Ni": 10.6, "Ir": 17.0}}, "structure": {"origin_choice": 2, "cell": {"a": 4.163, "b": 5.13, "c": 4.48}, "sites": [["Fe", "2a", 0.25, 0.25, 0.1696], ["Ni", "4e", 0.25, 0.0016, 0.6603], ["Ir", "2b", 0.25, 0.75, 0.1684]], "relaxed_in": "r²SCAN", "starting_structure": "a calculated one from the Alexandria database"}, "ground_state": {"method": "r²SCAN", "program": "our DFT code", "energy_above_hull_meV_per_atom": 25, "magnetic_order": "ferromagnetic"}, "run_times": {"this_property": ["Our DFT code, r²SCAN single point with Bader charges (8 atoms, 896 k-points, spin-polarised): 37 s on 16 vCPUs (AMD EPYC)."]}}